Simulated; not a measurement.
{"formula": "CeNi2As2", "space_group": "I4/mmm", "property": "relaxed structure and formation energy", "method": {"name": "r²SCAN", "program": "dft", "known_error": "On compounds other than oxides and halides in our tests, it missed measured formation enthalpies by 0.06 eV per atom and volumes by 1.6% on average. Its competing phases and elements may have used any of our builds. Put on one zero, their energies agreed within 0.13 meV per atom in nine of ten, but about one magnetic run in fifty ended in another state."}, "notes": ["A learned potential took the relaxation's first steps, and DFT finished it. No distortion of lower symmetry was looked for, except any that an order of spins or orbitals brings, so the crystal may be unstable against one.", "The hull is built from a list of measured and predicted phases of these elements, in the same method. Most of those were relaxed by a learned potential and then loosely by DFT, which in a few left the potential's cell as it was.", "In our tests the cohesive energies of 22 transition metals missed by 0.4 eV per atom on average, and a compound carries its elements' errors in proportion.", "The states at the Fermi level are averaged over about 0.1 eV.", "The formation energy is relative to fcc Ce, ferromagnetic fcc Ni and black As (not its usual form).", "A real form can lie above another if it is made at high pressure or temperature. DFT can also misrank two forms, as r²SCAN puts rutile above anatase, and hcp Co above bcc.", "r²SCAN leaves the 4f electron of trivalent Ce at the Fermi level, which can make an insulator a metal. A partly filled 4f shell has several states in r²SCAN, and a calculation can end in one that is up to 0.1 eV per atom above the lowest.", "r²SCAN can give a metal moments that are too large, or that the real one lacks, and can choose the wrong order.", "The moment on Ce is the spin alone, without the orbital moment, which opposes the spin and is usually larger."], "values": {"formation_energy_eV_per_atom": -0.864, "energy_above_hull_meV_per_atom": 38, "cohesive_energy_eV_per_atom": 4.67, "band_gap_eV": 0.0, "states_at_fermi_level_per_eV_per_atom": 0.39, "unenhanced_sommerfeld_coefficient_mJ_per_K2_per_mol_of_atoms": 0.91, "density_g_per_cm3": 8.09, "volume_Å3_per_atom": 16.72, "magnetic_order": "antiferromagnetic", "kind_of_order_is_decided_in_this_method": true, "net_moment_μB_per_formula_unit": 0.0, "dimensions_of_bonding": 3, "is_polar": false, "nearest_neighbours_Å": {"Ni–As": 2.35, "Ce–As": 3.18}, "neighbours": {"Ce": "8 As at 3.18 Å and 8 Ni at 3.25 Å [2 more As at 3.71 Å]", "Ni": "4 As at 2.35 Å, 4 Ni at 2.87 Å and 4 Ce at 3.25 Å [NiAs₄ tetrahedron, angles 105 to 120°]", "As": "4 Ni at 2.35 Å, 1 As at 2.71 Å and 4 Ce at 3.18 Å"}, "lowest_mixture_of_other_formulas": [{"formula": "CeNi5As3", "space_group": "Cmcm", "share_of_atoms": 0.5, "formation_energy_eV_per_atom": -0.604, "structure_is_from": "Alexandria"}, {"formula": "CeAs", "space_group": "Fm-3m", "share_of_atoms": 0.289, "formation_energy_eV_per_atom": -1.752, "structure_is_from": "the Materials Project"}, {"formula": "Ni11As8", "space_group": "P4_12_12", "share_of_atoms": 0.211, "formation_energy_eV_per_atom": -0.309, "structure_is_from": "the Materials Project"}], "energy_above_that_mixture_meV_per_atom": 9}, "structure": {"cell": {"a": 4.061, "c": 10.136}, "sites": [["Ce", "2a", 0, 0, 0], ["Ni", "4d", 0, 0.5, 0.25], ["As", "4e", 0, 0, 0.3662]], "relaxed_in": "r²SCAN", "before_relaxation": {"source": "a calculated one from the Materials Project", "space_group": "I4/mmm", "cell": {"a": 4.014, "c": 10.093}, "sites": [["Ce", "2a", 0, 0, 0], ["Ni", "4d", 0, 0.5, 0.25], ["As", "4e", 0, 0, 0.3666]]}}, "measured": ["The measured magnetic order of its Ce atoms is antiferromagnetic, at low temperature (quoted by Cheng et al., arXiv:1909.04447, 2019).", "The measured Néel temperature of its Ce atoms is about 5 K (quoted by Cheng et al., arXiv:1909.04447, 2019).", "The measured direction of the moments of its Ce atoms is along c (quoted by Cheng et al., arXiv:1909.04447, 2019).", "A real order can be non-collinear, or repeat over a longer distance than any of the few arrangements that are calculated."], "notes_on_the_results": {"notes": ["Through its 8 As, Ce shares faces with 4 Ce, edges with 4 Ce and 8 Ni, and corners with 16 Ni. Through its 4 As, Ni shares edges with 4 Ce and 4 Ni, and corners with 8 Ce and 4 Ni (Ni–As–Ni 120°).", "The crystal lies 38 meV per atom above another structure of this formula, one from the Materials Project in space group P4/nmm. That structure has a formation energy of −0.903 eV per atom and 16.6 Å³ per atom, and is listed with 10 atoms in its primitive cell. On its own mesh of k-points, that structure's gap is zero in r²SCAN (a full calculation may find another magnetic order, and a gap that differs by about 1 eV). The Materials Project or the COD lists a sample in that space group.", "The relaxed crystal is itself among the listed phases, one from the Materials Project, and the Materials Project or the COD lists a sample in its space group."]}, "run_times": {"relaxation_and_ground_state": ["r²SCAN single point, 7 runs (spin-polarised): from 22 s (5 atoms, 128 k-points) to 1.7 min (5 atoms, 1,152 k-points) on 4 vCPUs (AMD EPYC), summing to 7.2 min.", "r²SCAN single point, 5 runs (spin-polarised): from 30 s (10 atoms, 288 k-points, light settings) to 92 s (20 atoms, 288 k-points) on 16 vCPUs (AMD EPYC), summing to 5.1 min.", "r²SCAN relaxation (5 atoms, 512 k-points, spin-polarised, 7 steps): 2.5 min on 4 vCPUs (AMD EPYC).", "r²SCAN relaxation, 2 runs (spin-polarised, 5 steps): 2.9 min (10 atoms, 576 k-points) and 4.3 min (20 atoms, 288 k-points) on 16 vCPUs (AMD EPYC).", "r²SCAN single point (5 atoms, 512 k-points, light settings): 6 s on 4 vCPUs (AMD EPYC).", "r²SCAN single point with band energies (20 atoms, 288 k-points, bands at 145 k-points, spin-polarised): 4.2 min on 16 vCPUs (AMD EPYC).", "Together these used 5.0 vCPU-hours."]}}